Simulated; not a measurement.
{"formula": "PuH2Cl", "space_group": "R-3m", "property": "orbital make-up of the electronic states", "method": {"name": "r²SCAN+rVV10, with Löwdin's projections of the states", "program": "our DFT code", "known_error": "In our tests on 61 crystals, our DFT code and VASP agreed within 0.05 eV on a centre and 1 point on a share nine times in ten, but another choice of orbitals often changes a share by 10 to 60% of itself, and typically moves a centre by 0.1 eV, or by 0.3 for an early metal's d and 0.7 for a metal's p."}, "notes": ["Our DFT code projects the states on free atoms' orbitals, made orthogonal by Löwdin's method, and our own script averages over energy, so counts and shares are approximate.", "A shell's centre is the mean energy of the middle 80% of its filled states, over all its element's atoms, and its marks are the means around their 10% and 90% points. Its count includes its share of the bonds, so a formally empty shell has one too.", "Energies are from the valence-band top, and states are counted down to −12 eV, or −17 for Pu 6d and Cl 3p. A shell may have gaps between its marks, so its centre is a mean and needn't be a level. Weight in a distant band can pull a mark far out, and the centre too.", "In reality the 5f states of Pu are much changed by spin–orbit coupling and by correlation, which are left out, so their figures are only a rough guide.", "The shares of the highest filled and the lowest empty state are means over any states that are degenerate with them. Those within 0.3 eV can differ, since a flatter band nearby can outweigh that state.", "The rest of the states lies in shells that aren't named, such as most elements' outer s, or in no orbital, as between the atoms. Most metals' empty p shells aren't projected on, so their neighbours' counts and shares take in part of that weight.", "The d shell of Pu is wide enough to take in part of the neighbours' states, so its weight in the filled states can be too high.", "The remaining notes are on the crystal's structure and ground state.", "A partly filled 5f shell has several states in r²SCAN, and a calculation can end in one that is up to 0.1 eV per atom above the lowest, with another gap and another ranking of the magnetic orders.", "r²SCAN puts the filled 5f levels of plutonium too high and the empty ones too low, so the real gap may be much wider than r²SCAN's.", "The ground state's two gaps alone don't show whether spin–orbit coupling has inverted the bands.", "With spin–orbit coupling a gap in r²SCAN+rVV10 is usually too narrow, unless the bands are inverted, so it needn't be nearer the real one than the gap without.", "r²SCAN+rVV10 can choose the wrong magnetic order, or give one to a crystal that really has none."], "caution": "The crystal's structure or ground state is in some doubt; see the notes after the results.", "structure": {"cell": {"a": 3.802, "c": 29.421}, "sites": [["Pu", "6c", 0, 0, 0.1107], ["H", "6c", 0, 0, 0.188], ["H", "6c", 0, 0, 0.4523], ["Cl", "6c", 0, 0, 0.2839]], "relaxed_in": "r²SCAN+rVV10", "starting_structure": "a calculated one, made by putting other elements into a structure from the Materials Project or the Crystallography Open Database and relaxing it with the learned potential PET-OMat"}, "values": {"filled_shells": {"Pu 6d": {"electrons_per_atom": 2.0, "centre_eV": null, "lower_mark_eV": null, "upper_mark_eV": -2.4}, "Pu 5f": {"electrons_per_atom": 5.3, "centre_eV": -0.79, "lower_mark_eV": -2.3, "upper_mark_eV": -0.1}, "H 1s": {"electrons_per_atom": 1.0, "centre_eV": -3.69, "lower_mark_eV": -5.8, "upper_mark_eV": -2.7}, "Cl 3p": {"electrons_per_atom": 5.2, "centre_eV": -4.16, "lower_mark_eV": -5.2, "upper_mark_eV": -3.3}}, "shares_within_0.3_eV_of_the_valence_band_top_percent": {"Pu 5f": 93, "Cl 3p": 3, "Pu 6d": 3, "H 1s": 1, "the rest": 1}, "shares_within_0.3_eV_of_the_conduction_band_bottom_percent": {"Pu 5f": 92, "Pu 6d": 5, "Cl 3p": 1, "H 1s": 1, "the rest": 1}, "shares_of_the_highest_filled_state_percent": {"Pu 5f": 92, "Pu 6d": 4, "Cl 3p": 2, "H 1s": 1, "the rest": 1}, "shares_of_the_lowest_empty_state_percent": {"Pu 5f": 95, "Pu 6d": 3, "the rest": 1}}, "ground_state": {"method": "r²SCAN+rVV10", "program": "our DFT code", "energy_above_hull_meV_per_atom": 0, "magnetic_order": "antiferromagnetic", "kind_of_order_is_decided_in_this_method": false}, "notes_on_the_results": {"notes": ["Part of Pu 6d lies far down, among the s bands, which pull its lower mark down to −9.5 eV, and can pull its centre too, which comes out at −4.18 eV, so neither is given as a value.", "The remaining notes are on the crystal's structure and ground state.", "The ground state's moments on plutonium are the spins alone, without the orbital moments that spin–orbit coupling brings. The real moments on plutonium, and their order, may be quite different, or they may vanish.", "The magnetic order is undecided, since the states that were compared may fill their orbitals differently."]}, "run_times": {"this_property": ["Our DFT code, r²SCAN+rVV10 single point with density of states (8 atoms, 9×9×9 k-mesh, 17×17×17 k-mesh for the density of states, spin-polarised): 88 s on 16 vCPUs (Intel Xeon)."]}}